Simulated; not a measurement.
{"formula": "ZnAlPS", "space_group": "R3m", "property": "phonon spectrum", "method": {"name": "harmonic phonons by finite displacements in r²SCAN", "program": "The DFT code for the forces and phonopy 4.13 for the interpolation, with our own scripts for the force constants and sums", "known_error": "In our tests of r²SCAN on insulators without moments, the highest optical frequency at Γ, without any longitudinal shift, was typically 1.3% from the measured one (91 crystals) and the entropy at 298 K 1.2% (62), with nine in ten within about 6 and 4%, but one soft polar mode was 30% too low."}, "notes": ["The force constants are from frozen waves at 8 distinct wavevectors, on a superlattice that is at least 15 Å across.", "The LO–TO splitting is from Born charges and ε∞ found by perturbation theory with r²SCAN.", "The optical frequencies at Γ are without the shift of the longitudinal modes.", "The sums over the modes are given whether or not the crystal survives to each temperature, and leave out anharmonicity and thermal expansion.", "An instability between the calculated wavevectors could be missed, as could a weak one to a uniform strain.", "The Debye temperature is that of a Debye spectrum with the same mean frequency, and can lie far from the usual one, which rests on the sound waves.", "The dispersion's lines are in the reciprocal axes of the conventional cell, and run from Γ up to the wave that doubles the primitive cell. A point with * is interpolated, which is least sure for the lowest branches, and can make a real mode imaginary. At ζ = 0 the longitudinal modes have their shift for that direction.", "Wavevectors q are in the reciprocal axes of the conventional cell.", "The remaining notes are on the crystal's structure and ground state.", "The gap in r²SCAN is typically 20 to 30% too narrow, by our tests."], "values": {"has_imaginary_modes": false, "highest_frequency_cm-1": 498, "optical_frequencies_at_gamma_cm-1": [92, 92, 245, 250, 250, 361, 414, 456, 456], "highest_longitudinal_frequency_at_gamma_cm-1": 498, "frequencies_at_zone_boundary_cm-1": {"q = (0, 0, 3/2)": [62, 62, 85, 85, 152, 203, 249, 249, 366, 454, 454, 470], "q = (0, 1/2, 1)": [79, 88, 116, 133, 227, 268, 291, 322, 362, 415, 430, 441], "q = (1/2, 0, 1/2)": [89, 122, 140, 150, 213, 266, 274, 326, 344, 422, 434, 439]}, "dispersion_cm-1": {"(ζ, 0, 0)": {"ζ = 0": [0, 0, 0, 92, 92, 245, 250, 275, 361, 414, 456, 498], "ζ = 3/8*": [82, 104, 136, 137, 214, 264, 271, 312, 349, 406, 441, 455], "ζ = 3/4": [80, 92, 126, 130, 192, 235, 258, 288, 355, 411, 443, 478], "ζ = 9/8*": [52, 76, 102, 111, 143, 220, 253, 264, 360, 440, 452, 474], "ζ = 3/2": [79, 88, 116, 133, 227, 268, 291, 322, 362, 415, 430, 441]}, "(ζ, ζ, 0)": {"ζ = 0": [0, 0, 0, 92, 92, 245, 250, 275, 361, 414, 456, 498], "ζ = 1/6*": [72, 97, 124, 152, 194, 250, 265, 294, 353, 400, 446, 469], "ζ = 1/4": [92, 112, 138, 189, 212, 270, 278, 311, 345, 399, 428, 455], "ζ = 1/3*": [102, 111, 131, 202, 216, 274, 286, 327, 340, 400, 409, 454], "ζ = 1/2": [79, 88, 116, 133, 227, 268, 291, 322, 362, 415, 430, 441]}, "(0, 0, ζ)": {"ζ = 0": [0, 0, 0, 92, 92, 250, 250, 256, 362, 456, 456, 471], "ζ = 3/8*": [17, 17, 48, 92, 92, 250, 250, 251, 362, 456, 456, 471], "ζ = 3/4*": [36, 36, 92, 92, 93, 236, 250, 250, 364, 455, 455, 471], "ζ = 9/8*": [53, 53, 89, 89, 132, 216, 250, 250, 365, 455, 455, 470], "ζ = 3/2": [62, 62, 85, 85, 152, 203, 249, 249, 366, 454, 454, 470]}}, "density_of_states": {"bin_width_cm-1": 25, "percent_of_modes": [0, 1, 3, 10, 10, 7, 3, 3, 6, 2, 11, 7, 4, 5, 4, 0, 9, 8, 6, 1]}, "mean_frequency_cm-1": 262, "mean_frequency_by_element_cm-1": {"Zn": 144, "Al": 321, "P": 313, "S": 268}, "debye_temperature_of_the_mean_frequency_K": 502, "widest_gap_cm-1": 33, "branch_groups": [{"branches": 8, "range_cm-1": [0, 327], "kinetic_energy_percent": {"Zn": 36, "S": 30, "Al": 17, "P": 17}}, {"branches": 1, "range_cm-1": [340, 366], "kinetic_energy_percent": {"P": 59, "S": 31}}, {"branches": 3, "range_cm-1": [399, 498], "kinetic_energy_percent": {"Al": 55, "P": 36}}], "zero_point_energy_meV_per_atom": 48.6, "vibrational_free_energy_meV_per_atom": {"50 K": 48, "100 K": 46, "200 K": 34, "298 K": 12, "600 K": -93, "1000 K": -291}, "vibrational_entropy_J_per_K_mol_atoms": {"50 K": 1.9, "100 K": 6.9, "200 K": 16.9, "298 K": 24.9, "600 K": 40.9, "1000 K": 53.4}, "isochoric_heat_capacity_J_per_K_mol_atoms": {"50 K": 4.3, "100 K": 10.5, "200 K": 18.3, "298 K": 21.4, "600 K": 24.0, "1000 K": 24.6}, "isochoric_specific_heat_at_298_K_J_per_g_K": 0.551, "mean_on_site_force_constant_N_per_m": {"Zn": 102, "Al": 192, "P": 208, "S": 150}, "rms_displacement_along_one_axis_at_298_K_Å": {"Zn": 0.102, "Al": 0.086, "P": 0.083, "S": 0.087}, "rms_displacement_along_one_axis_at_0_K_Å": {"Zn": 0.047, "Al": 0.051, "P": 0.048, "S": 0.049}, "rms_displacement_by_axis_at_298_K_Å": {"Zn": {"c": 0.093, "perpendicular to c": 0.106}, "Al": {"c": 0.087, "perpendicular to c": 0.085}, "P": {"c": 0.085, "perpendicular to c": 0.081}, "S": {"c": 0.081, "perpendicular to c": 0.089}}}, "structure": {"cell": {"a": 3.847, "c": 18.768}, "sites": [["Zn", "3a", 0, 0, 0], ["Al", "3a", 0, 0, 0.4977], ["P", "3a", 0, 0, 0.1243], ["S", "3a", 0, 0, 0.6207]], "relaxed_in": "r²SCAN", "starting_structure": "a calculated one, made by putting other elements into a structure from the Materials Project or the Crystallography Open Database and relaxing it with the learned potential PET-OMat"}, "ground_state": {"method": "r²SCAN", "program": "dft", "energy_above_hull_meV_per_atom": 0, "magnetic_order": "none"}, "notes_on_the_results": {"notes": ["The zone's boundary is listed only where a wave doubles the cell. The softest mode there has 75% of its kinetic energy on Zn and 24% on S, and moves the atoms mostly perpendicular to c. Zn moves furthest."]}, "run_times": {"this_property": ["r²SCAN single point, 29 runs: from 7 s (4 atoms, 256 k-points) to 17 s (8 atoms, 128 k-points) on 4 vCPUs (AMD EPYC), summing to 6.2 min.", "r²SCAN single point, 28 runs (16 atoms, 64 k-points): 8 to 13 s each on 16 vCPUs (AMD EPYC), summing to 4.7 min.", "r²SCAN DFPT permittivity and Born charges with their ground state (4 atoms, 196 k-points, further k-points of its own for the field's response): 19 s on 4 vCPUs (AMD EPYC).", "phonopy, phonon spectrum and thermal properties from given force constants (4 atoms): 4 s on 4 vCPUs (AMD EPYC).", "phonopy, phonon density of states from given force constants (4 atoms): 2 s on 4 vCPUs (AMD EPYC).", "phonopy, phonon dispersion from given force constants (4 atoms): 2 s on 4 vCPUs (AMD EPYC).", "Together these used 1.7 vCPU-hours."]}}